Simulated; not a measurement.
{"formula": "Ni2IrGe", "space_group": "P4/mmm", "property": "relaxed structure and formation energy", "method": {"name": "r²SCAN", "program": "dft", "known_error": "On magnetic metals in our tests, it missed measured formation enthalpies by 0.08 eV per atom and volumes by 2% on average. Its competing phases and elements may have used any of our builds. Put on one zero, their energies agreed within 0.13 meV per atom in nine of ten, but about one magnetic run in fifty ended in another state."}, "notes": ["A learned potential took the relaxation's first steps, and DFT finished it. No distortion of lower symmetry was looked for, except any that an order of spins or orbitals brings, so the crystal may be unstable against one.", "The values with spin–orbit coupling rest on a further run, with no atom moved and the spins started along c. All the others leave it out.", "The hull is built from a list of measured and predicted phases of these elements, in the same method. Most of those were relaxed by a learned potential and then loosely by DFT, which in a few left the potential's cell as it was.", "In our tests the cohesive energies of 22 transition metals missed by 0.4 eV per atom on average, and a compound carries its elements' errors in proportion.", "The states at the Fermi level are averaged over about 0.1 eV.", "The formation energy is relative to ferromagnetic fcc Ni, fcc Ir and diamond Ge.", "Our list of phases has no other structure of this formula, so none was compared."], "caution": "Some of these results are doubtful; see the notes after them.", "structure": {"cell": {"a": 3.624, "c": 3.74}, "sites": [["Ni", "2e", 0, 0.5, 0.5], ["Ir", "1a", 0, 0, 0], ["Ge", "1c", 0.5, 0.5, 0]], "relaxed_in": "r²SCAN", "before_relaxation": {"source": "a calculated one from the Alexandria database", "space_group": "P4/mmm", "cell": {"a": 3.668, "c": 3.76}, "sites": [["Ni", "2e", 0, 0.5, 0.5], ["Ir", "1a", 0, 0, 0], ["Ge", "1c", 0.5, 0.5, 0]]}}, "values": {"formation_energy_eV_per_atom": -0.176, "energy_above_hull_meV_per_atom": 42, "cohesive_energy_eV_per_atom": 5.25, "band_gap_eV": 0.0, "states_at_fermi_level_per_eV_per_atom": 0.42, "unenhanced_sommerfeld_coefficient_mJ_per_K2_per_mol_of_atoms": 0.99, "density_g_per_cm3": 12.92, "volume_Å3_per_atom": 12.28, "magnetic_order": "ferromagnetic", "kind_of_order_is_decided_in_this_method": true, "net_moment_μB_per_formula_unit": 0.87, "formation_energy_with_spin_orbit_eV_per_atom": -0.172, "band_gap_with_spin_orbit_eV": 0.0, "states_at_fermi_level_with_spin_orbit_per_eV_per_atom": 0.47, "dimensions_of_bonding": 3, "is_polar": false, "nearest_neighbours_Å": {"Ir–Ge": 2.56, "Ni–Ni": 2.56}, "neighbours": {"Ni": "4 Ni at 2.56 Å, 4 Ir at 2.60 Å and 4 Ge at 2.60 Å [cuboctahedron]", "Ir": "4 Ge at 2.56 Å and 8 Ni at 2.60 Å [cuboctahedron]", "Ge": "4 Ir at 2.56 Å and 8 Ni at 2.60 Å [cuboctahedron]"}, "shortest_distances_of_other_pairs_Å": {"Ir–Ir": 3.62, "Ge–Ge": 3.62}, "lowest_mixture_of_other_formulas": [{"formula": "Ni3Ge", "space_group": "Pm-3m", "share_of_atoms": 0.667, "formation_energy_eV_per_atom": -0.244, "structure_is_from": "the Materials Project"}, {"formula": "IrGe", "space_group": "Pnma", "share_of_atoms": 0.167, "formation_energy_eV_per_atom": -0.335, "structure_is_from": "the Materials Project"}, {"formula": "Ir", "share_of_atoms": 0.167}], "energy_above_that_mixture_meV_per_atom": 42}, "notes_on_the_results": {"notes": ["DFT often gives a metal weak moments that the real one lacks, so this one's may not be real."]}, "run_times": {"relaxation_and_ground_state": ["The learned potential PET-OMat, first guess at the structure, which DFT may not use (4 atoms): 9 s on 4 vCPUs (AMD EPYC).", "r²SCAN single point, 7 runs: from 4 s (4 atoms, 192 k-points, spin-polarised) to 32 s (8 atoms, 432 k-points, spin-polarised, light settings) on 4 vCPUs (Intel Xeon), summing to 1.8 min.", "r²SCAN single point, 3 runs (spin-polarised): from 12 s (16 atoms, 256 k-points, light settings) to 36 s (16 atoms, 1,014 k-points) on 16 vCPUs (AMD EPYC), summing to 69 s.", "r²SCAN relaxation (4 atoms, 686 k-points, spin-polarised, 5 steps): 15 s on 4 vCPUs (Intel Xeon).", "r²SCAN relaxation, 2 runs (spin-polarised): 13 s (8 atoms, 384 k-points, 5 steps) and 18 s (4 atoms, 4,056 k-points, 4 steps) on 16 vCPUs (AMD EPYC).", "r²SCAN single point, 5 runs (spin-polarised, light settings): from 26 s (8 atoms, 432 k-points) to 2.5 min (16 atoms, 6×6×6 k-mesh) on 4 vCPUs, summing to 7.1 min.", "r²SCAN single point with band energies (4 atoms, 4,056 k-points, bands at 370 k-points, spin-polarised): 11 s on 16 vCPUs (AMD EPYC).", "r²SCAN single point with density of states (4 atoms, 2,662 k-points, spin-polarised): 22 s on 4 vCPUs (Intel Xeon).", "r²SCAN+SOC single point with density of states (4 atoms, 2,662 k-points): 18 s on 16 vCPUs (AMD EPYC).", "Together these used 73 vCPU-minutes."]}}